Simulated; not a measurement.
{"formula": "SrCa3S4", "space_group": "Cmmm", "property": "spin–orbit splittings at the band edges", "method": {"name": "r²SCAN with spin–orbit coupling", "program": "dft", "known_error": "In our tests on 11 semiconductors with no atom heavier than tellurium, r²SCAN's split-off energies were typically 5% under the measured ones (in Carrier and Wei, arXiv:cond-mat/0403409), while its gaps are usually too narrow, and its spin splittings have had only one test against measurement (Sakano et al., arXiv:1205.3005)."}, "notes": ["The bands, and so the gap, were made self-consistent with spin–orbit coupling, with no atom moved.", "The crystal has an inversion, which with time reversal keeps every level twofold, so no band's spins are split.", "Coordinates of k are in the reciprocal axes of the conventional cell.", "The remaining notes are on the crystal's structure and ground state.", "The gap in r²SCAN is typically 20 to 30% too narrow, by our tests."], "structure": {"cell": {"a": 8.187, "b": 11.575, "c": 4.09}, "sites": [["Sr", "2a", 0, 0, 0], ["Ca", "2b", 0.5, 0, 0], ["Ca", "4f", 0.25, 0.25, 0.5], ["S", "4h", 0.259, 0, 0.5], ["S", "4i", 0, 0.2545, 0]], "relaxed_in": "r²SCAN", "starting_structure": "a calculated one from the Alexandria database"}, "values": {"r²SCAN_gap_without_the_coupling_eV": 2.81, "r²SCAN_gap_with_the_coupling_eV": 2.78, "valence_top_at": "Γ", "conduction_bottom_at": "zone-boundary point k = (0, 1, 0.5)", "valence_split_off_energy_eV": 0.095, "valence_spin_splitting_meV": 0, "valence_spin_splitting_coefficient_α_eV_Å": 0, "conduction_spin_splitting_meV": 0, "conduction_spin_splitting_coefficient_α_eV_Å": 0}, "ground_state": {"method": "r²SCAN", "program": "dft", "energy_above_hull_meV_per_atom": 15, "magnetic_order": "none"}, "notes_on_the_results": {"notes": ["Without the coupling, the valence edge at Γ has three levels within 8.3 meV. With it, the second pair of levels there lies 5.8 meV lower than the first, and the third 98 meV lower. That fits one threefold level which the crystal field has split, with a split-off energy of 95 meV, though the levels' orbitals weren't examined.", "Without the coupling, the conduction edge isn't a threefold level that lies clear of the other bands, so it gets no split-off energy."]}, "run_times": {"this_property": ["r²SCAN+SOC single point with band energies (8 atoms, 54 k-points, with a search for the band edges over many further k-points): 11 s on 16 vCPUs (AMD EPYC)."]}}